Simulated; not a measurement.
{"formula": "HfB2O5", "space_group": "P2_1/c", "property": "the bulk modulus, at the volume where the RPA's energy is least", "method": {"name": "the RPA on the bulk modulus, starting from the crystal as relaxed in r²SCAN", "program": "VASP 6.6.1; our DFT code", "by_quantity": ["bulk modulus: RPA"], "in_general": "Exact exchange plus correlation in the random-phase approximation (RPA), on r²SCAN's orbitals (usually PBEsol's with Na), at five volumes, without vibrations. The ground state's method gives the curve's shape. Against measurements listed by Goldzak et al. (2022) and Levämäki et al. (2014), it missed on average by 2% for seven simple insulators, 4% for ten nonmagnetic transition metals and 7% for five soft metals. r²SCAN missed by 3, 8 and 6%. VASP gives the exchange and correlation energies, or our DFT code for a soft metal, and the other repeats them only in a separate check. Our own scripts choose the cells, combine and extrapolate the runs, and fit the curve.", "caveats": ["VASP freezes the 4f shell of Hf, which can tilt the RPA's energy with the volume. In our tests at two volumes 15% apart, VASP favoured the smaller more than a second program, our DFT code, did, by 25 meV per atom in HfO₂, 11 in KTaO₃ and 15 in WO₃.", "The error allows for that.", "The error is judged from the energies' scatter and their changes with the settings, and from the error of the volume, on which a modulus depends steeply. It leaves out the RPA's own error."]}, "notes": ["VASP calculated the energy by the RPA, with exact exchange, on r²SCAN's orbitals, at 7.68, 8.07, 8.49, 8.92 and 9.38 Å³ per atom. The cell's shape changes as it does under a slight pressure in r²SCAN. At each volume, r²SCAN relaxed the atoms.", "VASP freezes the 4f shell of Hf, which can tilt the RPA's energy with the volume. In our tests at two volumes 15% apart, VASP favoured the smaller more than a second program, our DFT code, did, by 25 meV per atom in HfO₂, 11 in KTaO₃ and 15 in WO₃. The error allows for that.", "The error is judged from the energies' scatter and their changes with the settings, and from the error of the volume, on which a modulus depends steeply. It leaves out the RPA's own error. The calculations went as far as 12 k-points, with reduced cutoffs on the finest mesh."], "values": {"bulk_modulus_by_the_RPA_in_GPa": 255}, "structure": {"cell": {"a": 4.384, "b": 6.906, "c": 8.97, "beta": 90.72}, "sites": [["Hf", "4e", 0.0012, 0.1123, 0.1707], ["B", "4e", 0.4643, 0.0869, 0.6664], ["B", "4e", 0.4727, 0.7293, 0.5764], ["O", "4e", 0.2132, 0.5903, 0.8206], ["O", "4e", 0.2315, 0.5971, 0.532], ["O", "4e", 0.3051, 0.1551, 0.8082], ["O", "4e", 0.3294, 0.6047, 0.1503], ["O", "4e", 0.3471, 0.2217, 0.5547]], "relaxed_in": "r²SCAN", "starting_structure": "a calculated one from the Materials Project"}, "notes_on_the_results": {"notes": ["Bulk modulus by the RPA: 255 ± 34 GPa, at zero pressure and without vibrations. That is at 8.43 Å³ per atom, where its energy is least.", "From the same cells r²SCAN gives 238 GPa, at its own 8.49 Å³ per atom. The two methods' own moduli differ by no more than the error, so this doesn't settle which is the larger.", "At those volumes the RPA's energy lies 62, 12, 0, 21 and 70 meV per atom above the lowest of them, and r²SCAN's figures are 67, 16, 0, 15 and 58.", "r²SCAN's curve is scaled and tilted to fit the RPA's energies, which scatter about it by 0.3 meV per atom. The symmetry is kept, so nothing here tests whether the crystal is stable."], "on_the_method": {"uncertainty_of_the_calculation": {"bulk modulus": "33 GPa"}}}, "run_times": {"this_calculation": ["Our DFT code, r²SCAN relaxation in a fixed cell, 11 runs (32 atoms, 144 k-points): from 20 s (4 steps) to 94 s (9 steps) on 16 vCPUs, summing to 7.6 min."]}}